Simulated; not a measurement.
{"formula": "KNp2S4", "space_group": "P2/m", "property": "relaxed structure and formation energy", "method": {"name": "r²SCAN+rVV10", "program": "dft", "known_error": "On compounds of Pa to Cm in our tests, with or without rVV10, it missed over 50 measured formation enthalpies by 0.07 to 0.08 eV per atom and 147 volumes by 2.2% on average."}, "notes": ["A learned potential took the relaxation's first steps, and DFT finished it. No distortion of lower symmetry was looked for, except any that an order of spins or orbitals brings, so the crystal may be unstable against one.", "The values with spin–orbit coupling rest on a further run, with no atom moved and the spins started along c. All the others leave it out. With Pa to Cm we haven't tested the coupling's effect on the formation energy against measurement, and it can differ much between functionals and between programs.", "The hull is built from a list of measured and predicted phases of these elements, in the same method. Most of those were relaxed by a learned potential and then loosely by DFT, which in a few left the potential's cell as it was.", "In our tests the cohesive energies of Th to Cm missed by up to 1 eV per atom.", "The states at the Fermi level are averaged over about 0.1 eV.", "A label such as Np1 counts that element's sites, in the structure's order.", "The formation energy is relative to bcc K, α-Np and orthorhombic S₈.", "Our list of phases has no other structure of this formula, so none was compared.", "A partly filled 5f shell has several states in r²SCAN, and a calculation can end in one that is up to 0.1 eV per atom above the lowest, with another gap and another ranking of the magnetic orders.", "The moments on neptunium are the spins alone, without the orbital moment, which opposes the spin and is usually as large or larger. The real moments on neptunium, and their order, may be quite different, or they may vanish.", "Neptunium has no stable isotope, so this crystal is radioactive.", "r²SCAN+rVV10 can give a metal moments that are too large, or that the real one lacks, and can choose the wrong order."], "caution": "Some of these results are doubtful; see the notes after them.", "structure": {"cell": {"a": 7.026, "b": 4.079, "c": 7.726, "beta": 107.71}, "sites": [["K", "1a", 0, 0, 0], ["Np", "1f", 0, 0.5, 0.5], ["Np", "1g", 0.5, 0, 0.5], ["S", "2m", 0.2246, 0, 0.6928], ["S", "2n", 0.2601, 0.5, 0.3023]], "relaxed_in": "r²SCAN+rVV10", "before_relaxation": {"source": "a calculated one from the Alexandria database", "space_group": "P2/m", "cell": {"a": 6.918, "b": 4.041, "c": 7.918, "beta": 107.23}, "sites": [["K", "1a", 0, 0, 0], ["Np", "1f", 0, 0.5, 0.5], ["Np", "1g", 0.5, 0, 0.5], ["S", "2m", 0.2273, 0, 0.6859], ["S", "2n", 0.2681, 0.5, 0.3087]]}}, "values": {"formation_energy_eV_per_atom": -1.887, "energy_above_hull_meV_per_atom": 54, "cohesive_energy_eV_per_atom": 5.18, "band_gap_eV": 0.0, "states_at_fermi_level_per_eV_per_atom": 0.19, "unenhanced_sommerfeld_coefficient_mJ_per_K2_per_mol_of_atoms": 0.46, "density_g_per_cm3": 5.05, "volume_Å3_per_atom": 30.13, "magnetic_order": "ferromagnetic", "kind_of_order_is_decided_in_this_method": false, "net_moment_μB_per_formula_unit": 7.0, "formation_energy_with_spin_orbit_eV_per_atom": -1.859, "band_gap_with_spin_orbit_eV": 0.0, "states_at_fermi_level_with_spin_orbit_per_eV_per_atom": 0.22, "dimensions_of_bonding": 3, "is_polar": false, "nearest_neighbours_Å": {"Np–S": 2.72, "K–S": 3.22}, "neighbours": {"K": "6 S at 3.22 Å [KS₆ octahedron, angles 76 to 104°]", "Np1": "6 S (2 at 2.72 and 4 at 2.73 Å) [NpS₆ octahedron, angles 83 to 97°]", "Np2": "6 S (2 at 2.78 and 4 at 2.79 Å) [NpS₆ octahedron, angles 84 to 96°]", "S1": "3 Np (2 at 2.73 and 1 at 2.78 Å) and 1 K at 3.22 Å", "S2": "3 Np (1 at 2.72 and 2 at 2.79 Å) and 2 K at 3.22 Å"}, "lowest_mixture_of_other_formulas": [{"formula": "Np3S5", "space_group": "Pnma", "share_of_atoms": 0.571, "formation_energy_eV_per_atom": -2.07, "structure_is_from": "the Materials Project"}, {"formula": "K2NpS3", "space_group": "C2/m", "share_of_atoms": 0.429, "formation_energy_eV_per_atom": -1.769, "structure_is_from": "Alexandria"}], "energy_above_that_mixture_meV_per_atom": 54}, "notes_on_the_results": {"notes": ["Through its 6 S, each Np shares edges with 6 Np. That count leaves out K.", "The relaxed crystal is itself among the listed phases, one from Alexandria.", "The magnetic order is undecided, since the lowest states are too close to rank with confidence.", "It has no gap, as the valence and conduction bands overlap, by at least 0.22 eV. r²SCAN puts the filled 5f levels of neptunium too high and the empty ones too low, which can close a gap, and then makes its magnetic order unreliable.", "With spin–orbit coupling it has no gap, as the valence and conduction bands, of both spins together, overlap by at least 0.26 eV. Without it there is none, as they overlap by at least 0.22 eV. The two overlaps come from different k-points, so a change in them needn't all be the coupling's."]}, "run_times": {"relaxation_and_ground_state": ["The learned potential PET-OMat, first guess at the structure, which DFT may not use (7 atoms): 7 s on 4 vCPUs (AMD EPYC).", "r²SCAN+rVV10 single point (7 atoms, 50 k-points, spin-polarised): 2.9 min on 4 vCPUs (Intel Xeon).", "r²SCAN+rVV10 single point, 18 runs (spin-polarised): from 86 s (7 atoms, 192 k-points, light settings) to 18 min (14 atoms, 252 k-points) on 16 vCPUs (Intel Xeon), summing to 97 min.", "r²SCAN+rVV10 single point (28 atoms, 126 k-points, spin-polarised): 45 min on 32 vCPUs (Intel Xeon).", "r²SCAN+rVV10 relaxation (7 atoms, 200 k-points, spin-polarised, 7 steps): 4.8 min on 16 vCPUs (Intel Xeon).", "r²SCAN+rVV10 relaxation (28 atoms, 126 k-points, spin-polarised, 2 steps): 49 min on 32 vCPUs (Intel Xeon).", "r²SCAN+rVV10 single point, with its SCF unconverged, 2 runs (spin-polarised): 2.8 min (14 atoms, 84 k-points, light settings) and 20 min (28 atoms, 126 k-points) on 16 vCPUs (Intel Xeon).", "r²SCAN+rVV10 relaxation, with its SCF unconverged (28 atoms, 126 k-points, spin-polarised): 13 min on 16 vCPUs (Intel Xeon).", "r²SCAN+rVV10 single point with band energies, 4 runs (7 atoms, 504 k-points, spin-polarised): from 4.9 min (bands at 67 k-points) to 8.8 min (bands at 321 k-points) on 16 vCPUs (Intel Xeon), summing to 25 min.", "r²SCAN+rVV10 single point with density of states (7 atoms, 96 k-points, 768-point k-mesh for the density of states, spin-polarised): 3.0 min on 16 vCPUs (Intel Xeon).", "r²SCAN+rVV10+SOC single point with density of states (7 atoms, 96 k-points, 768-point k-mesh for the density of states): 8.4 min on 16 vCPUs (Intel Xeon).", "r²SCAN+rVV10+SOC single point with band energies (7 atoms, 96 k-points, bands at 21 k-points): 5.5 min on 16 vCPUs (Intel Xeon).", "Together these used 98 vCPU-hours."]}}